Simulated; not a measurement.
{"formula": "Mg17RhAl11", "space_group": "Cm", "property": "relaxed structure and formation energy", "method": {"name": "r²SCAN", "program": "dft", "known_error": "On alloys and other crystals with few anions or none in our tests, it missed measured formation enthalpies by 0.05 eV per atom and volumes by 1.5% on average. Its competing phases and elements may have used any of our builds. Put on one zero, their energies agreed within 0.13 meV per atom in nine of ten, but about one magnetic run in fifty ended in another state."}, "notes": ["A learned potential took the relaxation's first steps, and DFT finished it. No distortion of lower symmetry was looked for, except any that an order of spins or orbitals brings, so the crystal may be unstable against one.", "The hull is built from a list of measured and predicted phases of these elements, in the same method. Most of those were relaxed by a learned potential and then loosely by DFT, which in a few left the potential's cell as it was.", "In our tests the cohesive energies of 22 transition metals missed by 0.4 eV per atom on average, and a compound carries its elements' errors in proportion.", "The states at the Fermi level are averaged over about 0.1 eV.", "A label such as Mg1 counts that element's sites, in the structure's order.", "The formation energy is relative to hcp Mg, fcc Rh and fcc Al.", "Our list of phases has no other structure of this formula, so none was compared.", "The relaxed crystal is itself among the listed phases, one from the Materials Project."], "values": {"formation_energy_eV_per_atom": -0.09, "energy_above_hull_meV_per_atom": 20, "cohesive_energy_eV_per_atom": 2.64, "band_gap_eV": 0.0, "states_at_fermi_level_per_eV_per_atom": 0.33, "unenhanced_sommerfeld_coefficient_mJ_per_K2_per_mol_of_atoms": 0.77, "density_g_per_cm3": 2.41, "volume_Å3_per_atom": 19.28, "magnetic_order": "none", "dimensions_of_bonding": 3, "is_polar": true, "nearest_neighbours_Å": {"Rh–Al": 2.51, "Al–Al": 2.65, "Mg–Rh": 2.78, "Mg–Al": 2.85, "Mg–Mg": 2.95}, "neighbours": {"Mg1": "1 Rh at 3.02 Å, 4 Mg (2 at 3.04, 1 at 3.15 and 1 at 3.23 Å) and 11 Al at 3.06 to 3.20 Å", "Mg2": "7 Mg at 2.96 to 3.53 Å, 8 Al at 3.09 to 3.37 Å and 1 Rh at 3.35 Å", "Mg3, Mg6 and Mg8": "5 Al at 2.86 to 3.18 Å and 8 Mg at 3.01 to 3.53 Å", "Mg4": "7 Mg at 3.00 to 3.48 Å and 8 Al at 3.03 to 3.46 Å", "Mg5": "1 Rh at 2.78 Å, 4 Al (2 at 2.97 and 2 at 3.23 Å) and 8 Mg at 2.99 to 3.38 Å", "Mg7": "4 Al at 2.89 to 3.01 Å, 7 Mg at 2.95 to 3.16 Å and 1 Rh at 3.15 Å", "Mg9": "5 Al at 2.94 to 3.08 Å, 1 Rh at 2.95 Å and 7 Mg at 2.95 to 3.65 Å [3 more Al at 3.54 to 3.63 Å]", "Mg10": "4 Al at 2.85 to 3.19 Å, 1 Rh at 2.86 Å and 8 Mg at 2.96 to 3.32 Å", "Mg11": "5 Al at 2.88 to 3.20 Å and 8 Mg (7 at 3.00 to 3.16 and 1 at 3.56 Å)", "Rh": "3 Al (1 at 2.51 and 2 at 2.57 Å) and 9 Mg at 2.78 to 3.35 Å [distorted icosahedron]", "Al1": "1 Rh at 2.51 Å, 2 Al at 2.78 Å and 8 Mg at 2.88 to 3.09 Å", "Al2, Al4 and Al6": "3 Al at 2.65 to 2.74 Å and 8 Mg at 2.86 to 3.23 Å", "Al3": "1 Rh at 2.57 Å, 2 Al at 2.67 and 2.68 Å and 9 Mg at 2.85 to 3.37 Å [distorted icosahedron]", "Al5": "3 Al (1 at 2.68, 1 at 2.70 and 1 at 2.78 Å) and 9 Mg at 2.86 to 3.46 Å [distorted icosahedron]"}, "lowest_mixture_of_other_formulas": [{"formula": "Mg3Al2", "space_group": "P4_132", "share_of_atoms": 0.733, "formation_energy_eV_per_atom": -0.018, "structure_is_from": "OQMD"}, {"formula": "Mg", "share_of_atoms": 0.147}, {"formula": "Rh2Al5", "space_group": "P6_3/mmc", "share_of_atoms": 0.121, "formation_energy_eV_per_atom": -0.797, "structure_is_from": "the Materials Project"}], "energy_above_that_mixture_meV_per_atom": 20}, "structure": {"cell": {"a": 10.398, "b": 14.766, "c": 8.893, "beta": 125.02}, "sites": [["Mg", "2a", 0, 0, 0], ["Mg", "2a", -0.0016, 0, 0.6357], ["Mg", "2a", 0.3198, 0, 0.7055], ["Mg", "2a", 0.3534, 0, 0.3413], ["Mg", "2a", 0.616, 0, 0.2783], ["Mg", "4b", 0.0181, 0.3019, 0.3106], ["Mg", "4b", 0.0475, 0.3605, 0.9969], ["Mg", "4b", 0.2027, 0.2003, 0.6807], ["Mg", "4b", 0.3315, 0.3328, 0.0036], ["Mg", "4b", 0.342, 0.3448, 0.3837], ["Mg", "4b", 0.4427, 0.1578, 0.595], ["Rh", "2a", 0.8277, 0, 0.1818], ["Al", "2a", 0.6454, 0, 0.8382], ["Al", "4b", -0.002, 0.1819, 0.8084], ["Al", "4b", 0.0858, 0.0903, 0.3568], ["Al", "4b", 0.1869, 0.1826, 0.1841], ["Al", "4b", 0.2256, 0.4086, 0.6301], ["Al", "4b", 0.276, 0.0897, 0.9917]], "relaxed_in": "r²SCAN", "before_relaxation": {"source": "a calculated one from the Materials Project", "space_group": "Cm", "cell": {"a": 10.46, "b": 14.871, "c": 8.928, "beta": 124.86}, "sites": [["Mg", "2a", 0, 0, 0], ["Mg", "2a", 0.0008, 0, 0.641], ["Mg", "2a", 0.3196, 0, 0.7035], ["Mg", "2a", 0.3522, 0, 0.3405], ["Mg", "2a", 0.6154, 0, 0.279], ["Mg", "4b", 0.0195, 0.3014, 0.3111], ["Mg", "4b", 0.0492, 0.3617, 0.9972], ["Mg", "4b", 0.2044, 0.2, 0.6809], ["Mg", "4b", 0.3316, 0.3324, 0.0019], ["Mg", "4b", 0.3422, 0.3454, 0.3839], ["Mg", "4b", 0.4448, 0.1584, 0.595], ["Rh", "2a", 0.8262, 0, 0.1788], ["Al", "2a", 0.6438, 0, 0.8332], ["Al", "4b", 0.0005, 0.1825, 0.8103], ["Al", "4b", 0.0859, 0.0903, 0.356], ["Al", "4b", 0.1885, 0.1831, 0.1851], ["Al", "4b", 0.2272, 0.4078, 0.6296], ["Al", "4b", 0.2778, 0.0896, 0.9927]]}}, "notes_on_the_results": {"notes": ["No moments survive from a start with parallel spins."]}, "run_times": {"relaxation_and_ground_state": ["The learned potential PET-MAD, first guess at the structure, which DFT may not use (29 atoms): 12 s on 4 vCPUs (AMD EPYC).", "r²SCAN single point, 4 runs (29 atoms): from 8 s (60 k-points, light settings) to 32 s (180 k-points) on 16 vCPUs (AMD EPYC), summing to 85 s.", "r²SCAN relaxation (29 atoms, 80 k-points, 4 steps): 33 s on 16 vCPUs (AMD EPYC).", "r²SCAN single point with band energies (29 atoms, 90 k-points, bands at 174 k-points): 74 s on 16 vCPUs (AMD EPYC).", "Together these used 52 vCPU-minutes."]}}